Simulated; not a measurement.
{"title": "First ligand exchange, on amorphous InGaZnO₄ with 6.9 OH per nm²: Sn(OMe)₄ monomer binds at O–H and loses OMe as MeOH", "sort": "first ligand exchange", "process": "Steps of this sort occur in a precursor's half-cycle of atomic layer deposition. These molecules and this surface are one of many combinations that were calculated for comparison, and need not be a working process.", "equation": "O–H* + Sn(OMe)₄ → O–Sn(OMe)₃* + MeOH", "notation": "A star marks what is bound to the surface. OMe is methoxo. Sn(OMe)₄ arrives as a monomer. Such compounds can form dimers or chains, and the energies leave out what it takes to part those.", "surface": "amorphous InGaZnO₄ with 6.9 OH per nm²", "molecules": ["Sn(OMe)₄, tetramethoxotin", "MeOH, methanol"], "series": [{"series": "on several surfaces: Sn(OMe)₄ monomer binds at X–H and loses OMe as MeOH", "what_changes": "the surface", "here": "amorphous InGaZnO₄ with 6.9 OH per nm²"}, {"series": "on amorphous InGaZnO₄ with 6.9 OH per nm²: SnL₄ binds at O–H and loses L as HL", "what_changes": "the ligand L", "here": "OMe (monomer)"}], "method": {"slab": "The slab was cut from a glass that the learned potential PET-MAD-S 1.6 quenched from the melt, and that r²SCAN+rVV10 relaxed to zero stress. Its lower part is held, and carries three split water molecules. That potential placed the water, and annealed the slab, and r²SCAN+rVV10 then chose among several forms. This is one patch of 1.2 nm² of one glass, whose sites differ from each other and from other patches'. For this record DFT relaxed all but the 49 held atoms of the slab's 105 (Ga₁₂In₁₂Zn₁₂H₁₄O₅₅), in a periodic cell of 10.83 by 10.76 Å at 88° (1.16 nm²) that is 30 Å high. Any DFT that went into making the slab beforehand, as for its lattice constants, was done in our DFT code, another plane-wave PAW code.", "dft": "Plane-wave PAW DFT in VASP 6.6.1, with a cutoff of 500 eV, the Γ point alone, Gaussian smearing of 0.01 eV and a dipole correction. Each gas is one molecule in a box, at the same cutoff. The PAW datasets are VASP's C_GW_new, Ga_d, H_GW, In_d, O_GW_new, Sn_d and Zn_GW, whose projectors are applied in real space on slabs. Structures were converged on r²SCAN+rVV10's own forces, to 0.03 eV/Å unless a doubt says otherwise, by our optimiser, in which a learned potential only chooses the next point. Each energy is then a single point from a fresh start, with its total moment held at a whole number. Where a closed shell on a slab had orbitals that polarise easily, or a narrow gap, a start with opposed moments was tried too, and a triplet if that won, if the gap was narrow or, in r²SCAN+rVV10, if one atom had filled and empty levels close together. A molecule with a small gap was tried at other total moments. Other methods began from r²SCAN+rVV10's moments, and on a slab kept an open shell's total. The lowest state is given, and that search can miss a lower one. The values in HSE06-D3(BJ), rev-vdW-DF2 and RPBE are such single points on r²SCAN+rVV10's structures, and not those methods' own minima or saddles. RPBE has no dispersion term, so can put a state that dispersion binds, as it does a large adsorbed molecule, far too high. Short launches in RPBE start each run, seed its spins, and print the charges of r²SCAN+rVV10's orbitals, which they then hold still. Their energies and forces, of which VASP can warn, aren't used.", "search": "Paths were searched with the potential PET-MAD (PET-MAD-S 1.6, learned from r²SCAN without spin), with D3(BJ) added. From 32 choices of reacting atoms it relaxed 207 poses with the bonds half made, tried to climb from 32 of them to saddles, and drove the bonds from 20 other starts, and found 41 paths, repeats included. The choices were of these sorts: at an OH bonded to one Ga, with that group's own hydrogen; at an OH bonded to two Zn, with that group's own hydrogen; at an OH bonded to one Ga and one In, with that group's own hydrogen; at an OH bonded to one Ga, with the proton of a neighbour, an OH bonded to one Ga; at an OH bonded to two Zn, with the proton of a neighbour, an OH bonded to one In and one Zn; at an OH bonded to one Ga, with the proton of a neighbour, an OH bonded to two Zn; at an OH bonded to one Ga and one In, with the proton of a neighbour, an OH bonded to one Ga and one In; at an OH bonded to one Ga and one In, with that group's own hydrogen, from a start that also touches an OH bonded to two Zn; and 3 more. A second learned potential made 192 further searches for saddles and relaxed 200 poses of the adsorbed gas. 7 of the lowest paths were then tried in DFT. The record gives one that runs downhill from the gas if there is one, and otherwise the lowest, preferring those without side reactions. Each saddle has a negative curvature in DFT, and was followed down on both sides. A lower path, or another reaction altogether, may exist. Any barrier between the gas and the path's start wasn't searched for in DFT.", "zero_point_terms": "They are harmonic, from the vibrations of 16 atoms at and around the reacting bonds, with all the others held. Each is for r²SCAN+rVV10's own states, and needn't suit a method whose value is between others. None is given for a value whose free molecule isn't wholly among those atoms. DFT's are from central differences of 0.03 Å, which soften the turning of an X–H, so that a free H₂'s or HF's reads up to about 200i cm⁻¹. "}, "known_errors": ["This sort of step missed our check against measurements. Against 4 measured apparent activation energies, of silanes with silica's OH and of water with Al–CH₃, with zero-point terms added, r²SCAN+rVV10 was off by 0.27 eV on average (31% of their mean size), and too low in 2. On the same structures the error was 0.26 eV (30%) in HSE06-D3(BJ), 0.28 eV (33%) in rev-vdW-DF2, 0.48 eV (56%) in RPBE. Of 5 differences over 0.3 eV between those cases, r²SCAN+rVV10 had the right sign in 3, and was off by 0.45 eV (55%) on average. One reference was measured in supercritical CO₂, and one is our slope through two measured rates. No barrier of a metal precursor, or on a nitride, was checked. As a rough test of energies, one molecule's ligand exchanges in r²SCAN+rVV10 released this share of a whole cycle's measured heat, which includes the film's condensation: 72% for Al₂O₃. These checks, and any counts of repeated searches, are from calculations in our DFT code, another code. On our DFT code's structures for 81 cases, VASP's barriers and energies differed from that code's by a mean 0.016 eV in r²SCAN+rVV10 (1.4% of their mean size), by 0.009 eV or less in HSE06-D3(BJ) and RPBE (under 1%), and by 0.031 eV in rev-vdW-DF2 (3%). In the 38 quickest of 64 cases that were repeated whole, r²SCAN+rVV10's values differed by a median 0.013 eV (1%). But three of those searches ended with another path or site, and had values up to fourfold, or 1.5 eV, apart.", "In 97 random steps of this kind, searched with one potential, a second search with twice the tries found a path more than 0.1 eV lower, or one with no barrier, in 16, where barriers averaged 0.9 eV. Three slower ones hadn't ended, and neither search can find a mechanism that wasn't among its routes.", "In our DFT code, a finer k-mesh moved barriers and reaction energies by under 0.01 eV on average (under 1%), and by 0.17 eV at most.", "Energies are electronic ones, extrapolated to no smearing, with no zero-point, thermal or entropy terms and no spin–orbit coupling. They hold for this slab and coverage, and the slab's size wasn't varied for this case."], "reacting_bonds": {"site_and_mechanism": "at an OH bonded to one Ga, with the proton of a neighbour, an OH bonded to two Zn", "bonds_to_form": ["H99–O113", "Sn106–O97"], "bonds_to_break": ["O61–H99"], "pairs_that_the_search_drew_together": ["H98–O61"], "bonds_free_to_break_or_stay": ["Sn106–O113", "O97–H98"]}, "outcome": "One saddle was found on the path. The path's largest rise is from the adsorbed complex to the products apart.", "values": [{"quantity": "barrier", "definition": "The energy of the saddle less that of the adsorbed complex. The path itself starts 0.05 eV above the latter, and no barrier between those two was calculated.", "eV": {"r²SCAN+rVV10": 0.5, "HSE06-D3(BJ)": 0.56, "rev-vdW-DF2": 0.45, "RPBE": 0.67}, "agreement": "The slab's 3 methods with dispersion span 0.11 eV, or 22% of r²SCAN+rVV10's value.", "zero_point_term_to_add_eV": {"r²SCAN+rVV10": -0.08}}, {"quantity": "saddle's energy from the gas", "definition": "The energy of the saddle less that of the reactants apart. It's negative where the saddle lies below the gas's level.", "eV": {"r²SCAN+rVV10": -2.64, "HSE06-D3(BJ)": -2.32, "rev-vdW-DF2": -2.14, "RPBE": 0.24}, "agreement": "The slab's 3 methods with dispersion agree on the sign, and span 0.50 eV, or 19% of r²SCAN+rVV10's value. RPBE, without dispersion, has the opposite sign to r²SCAN+rVV10."}, {"quantity": "reverse barrier", "definition": "The energy of the saddle less that of the path's end.", "eV": {"r²SCAN+rVV10": 0.28, "HSE06-D3(BJ)": 0.31, "rev-vdW-DF2": 0.24, "RPBE": 0.34}, "agreement": "The slab's 3 methods with dispersion span 0.07 eV, or 25% of r²SCAN+rVV10's value.", "zero_point_term_to_add_eV": {"r²SCAN+rVV10": -0.15}}, {"quantity": "largest rise", "definition": "Each method's own largest rise from one state to a later one, between the reactants and the products, among the states that it calculated. In r²SCAN+rVV10 it's from the adsorbed complex to the products apart.", "eV": {"r²SCAN+rVV10": 1.2, "HSE06-D3(BJ)": 1.07, "rev-vdW-DF2": 1.05, "RPBE": 0.67}, "agreement": "The slab's 3 methods with dispersion span 0.15 eV, or 12% of r²SCAN+rVV10's value.", "zero_point_term_to_add_eV": {"r²SCAN+rVV10": -0.03}}, {"quantity": "adsorption energy", "definition": "The energy of the adsorbed complex less that of the reactants apart. It's negative where the gas binds, before it reacts. Only places near the reacting sites were searched.", "eV": {"r²SCAN+rVV10": -3.14, "HSE06-D3(BJ)": -2.88, "rev-vdW-DF2": -2.59, "RPBE": -0.43}, "agreement": "The slab's 3 methods with dispersion agree on the sign, and span 0.55 eV, or 18% of r²SCAN+rVV10's value. RPBE, without dispersion, has the same sign as r²SCAN+rVV10."}, {"quantity": "reaction energy", "definition": "The energy of the products apart less that of the reactants apart. It's negative where the step releases energy. The surface after was relaxed from this path's end, and may not be in its lowest form.", "eV": {"r²SCAN+rVV10": -1.94, "HSE06-D3(BJ)": -1.81, "rev-vdW-DF2": -1.54, "RPBE": -0.11}, "agreement": "The slab's 3 methods with dispersion agree on the sign, and span 0.40 eV, or 21% of r²SCAN+rVV10's value. RPBE, without dispersion, has the same sign as r²SCAN+rVV10."}, {"quantity": "reaction energy to the lowest product found", "definition": "The same equation's energy, to the lowest product of a separate search over sites and conformers, which a learned potential proposed and DFT relaxed. No path to that product was calculated. This case's series take this value. Its route or site, before it relaxed: at an OH bonded to two Zn, with the proton of a neighbour, an OH bonded to one In and one Zn. In it O94 is bonded to Zn62, Zn73 and Sn106; H95 is bonded to O100; O100 is bonded to H95, Sn106 and In63; Sn106 is bonded to O123, O94, O100, O113 and O118. The surface has also rebuilt (Ga58–O67 formed, and Ga51–O68 and O67–Zn73 parted), which the value includes.", "eV": {"r²SCAN+rVV10": -2.14, "HSE06-D3(BJ)": -2.06, "rev-vdW-DF2": -1.77, "RPBE": -0.42}, "agreement": "The slab's 3 methods with dispersion agree on the sign, and span 0.37 eV, or 17% of r²SCAN+rVV10's value. RPBE, without dispersion, has the same sign as r²SCAN+rVV10."}, {"quantity": "reaction energy before anything leaves", "definition": "The energy of the path's end less that of the reactants apart.", "eV": {"r²SCAN+rVV10": -2.92, "HSE06-D3(BJ)": -2.62, "rev-vdW-DF2": -2.38, "RPBE": -0.1}, "agreement": "The slab's 3 methods with dispersion agree on the sign, and span 0.54 eV, or 18% of r²SCAN+rVV10's value. RPBE, without dispersion, has the same sign as r²SCAN+rVV10."}, {"quantity": "desorption energy of what leaves", "definition": "The energy of the products apart less that of the path's end. It includes the surface's relaxation afterwards, and no barrier to it was searched for.", "eV": {"r²SCAN+rVV10": 0.98, "HSE06-D3(BJ)": 0.82, "rev-vdW-DF2": 0.84, "RPBE": -0.01}, "agreement": "The slab's 3 methods with dispersion agree on the sign, and span 0.16 eV, or 16% of r²SCAN+rVV10's value.", "zero_point_term_to_add_eV": {"r²SCAN+rVV10": -0.09}}], "rate_constants": {"about": "log₁₀ of rates in s⁻¹ over one saddle at one site, by harmonic transition-state theory. Each takes its method's energies, and r²SCAN+rVV10's quantum vibrations of the atoms that the zero-point terms cover, with those under 50 cm⁻¹ raised to that. The spread is that of the methods with dispersion. It isn't the whole error, since tunnelling, other paths, anharmonic motion and the other atoms' entropy are left out. None is given where a barrier is too low for the theory, or from a molecule that the method binds by under 3kT. They haven't been checked against measurements, and aren't rates of growth or etching.", "tables": [{"of": "From the adsorbed complex over the saddle. The molecule can desorb instead, so this doesn't rank gases by how readily they react. The products lie above this saddle, so the whole step can be far slower.", "rates": [{"celsius": 100, "log10_per_second": {"r²SCAN+rVV10": 5.8, "HSE06-D3(BJ)": 5.0, "rev-vdW-DF2": 6.5, "RPBE": 3.6}, "spread_in_decades": 1.5}, {"celsius": 200, "log10_per_second": {"r²SCAN+rVV10": 6.9, "HSE06-D3(BJ)": 6.3, "rev-vdW-DF2": 7.5, "RPBE": 5.2}, "spread_in_decades": 1.2}, {"celsius": 300, "log10_per_second": {"r²SCAN+rVV10": 7.7, "HSE06-D3(BJ)": 7.1, "rev-vdW-DF2": 8.1, "RPBE": 6.2}, "spread_in_decades": 1.0}, {"celsius": 400, "log10_per_second": {"r²SCAN+rVV10": 8.1, "HSE06-D3(BJ)": 7.7, "rev-vdW-DF2": 8.5, "RPBE": 6.9}, "spread_in_decades": 0.8}]}, {"of": "Backwards from the path's end over the saddle. The molecule can desorb instead, so this doesn't rank gases by how readily they react.", "rates": [{"celsius": 100, "log10_per_second": {"r²SCAN+rVV10": 10.7, "HSE06-D3(BJ)": 10.4, "rev-vdW-DF2": 11.3, "RPBE": null}, "spread_in_decades": 0.9}, {"celsius": 200, "log10_per_second": {"r²SCAN+rVV10": 11.1, "HSE06-D3(BJ)": 10.9, "rev-vdW-DF2": 11.6, "RPBE": null}, "spread_in_decades": 0.7}, {"celsius": 300, "log10_per_second": {"r²SCAN+rVV10": 11.4, "HSE06-D3(BJ)": 11.2, "rev-vdW-DF2": 11.8, "RPBE": null}, "spread_in_decades": 0.6}, {"celsius": 400, "log10_per_second": {"r²SCAN+rVV10": 11.6, "HSE06-D3(BJ)": 11.4, "rev-vdW-DF2": 11.9, "RPBE": null}, "spread_in_decades": 0.5}]}]}, "notes": ["HSE06-D3(BJ)'s exact exchange is on VASP's coarser grid (PRECFOCK = Fast). "], "states": {"about": "All of these are r²SCAN+rVV10's, unless a key names another method. An atom's number is its place in the cell, and a bonded neighbour is any atom within about 1.3 times the sum of the covalent radii, which at a saddle can be a mere contact. Energies count from the surface before the step, with any arriving gas far away. An imaginary wavenumber is from DFT's curvature along a direction that the optimiser's model gave, so its size is roughly a lower limit. Stiff vibrations are the harmonic ones above 1300 cm⁻¹, of the atoms around the reacting bonds alone. A slab's gap and edges are those of the whole thin slab at its k-points, surface states and underside included, so they aren't the material's own. Where a molecule has no bound empty level, its LUMO is a state of its box. The dipole is the whole cell's, and is positive where its positive end is on top. Bader's charges are from VASP's smooth valence density, in basins that critic2 found, and in tests lay up to 0.23 e from those of our DFT code (about 6% of Si's, and 10% of H's). ", "in_order": [{"state": "the surface before the step", "is": "a minimum", "lengths_Å": {"O61–H99": 0.97, "H98–O61": 3.76, "O97–H98": 0.96}, "stiff_vibrations_per_cm": [3770, 3820], "bonded_neighbours_Å": {"O61": "H99 0.97, Zn60 1.98, Zn75 1.98", "O97": "H98 0.96, Ga83 1.82", "H98": "O97 0.96", "H99": "O61 0.97"}, "bader_charges_e": {"O61": -1.29, "O97": -1.31, "H98": 0.65, "H99": 0.65}, "gap_eV": {"r²SCAN+rVV10": 1.87, "HSE06-D3(BJ)": 3.0}, "band_edges_from_the_vacuum_eV": {"r²SCAN+rVV10": {"highest_filled": -5.87, "lowest_empty": -4.0}, "HSE06-D3(BJ)": {"highest_filled": -6.69, "lowest_empty": -3.68}}, "dipole_e_Å": -0.35}, {"state": "the arriving gas", "is": "a molecule of SnC₄H₁₂O₄", "lengths_Å": {"Sn106–O113": 1.96}, "stiff_vibrations_per_cm": [1465, 1486, 1492, 2983, 3047, 3081], "bonded_neighbours_Å": {"Sn106": "O108 1.96, O118 1.96, O123 1.96, O113 1.96", "O113": "C112 1.43, Sn106 1.96"}, "bader_charges_e": {"Sn106": 2.38, "O113": -1.16}, "homo_lumo_gap_eV": {"r²SCAN+rVV10": 4.44, "HSE06-D3(BJ)": 5.65}}, {"state": "the adsorbed complex", "is": "a minimum off the path, the lowest that was found with the gas whole, which may lie at another site", "energy_eV": -3.14, "lengths_Å": {"Sn106–O113": 1.99, "O123–Ga81": 1.91, "Sn106–O66": 2.08}, "stiff_vibrations_per_cm": [1462, 1479, 1491, 2949, 3005, 3037, 3169, 3778], "bonded_neighbours_Å": {"O66": "H102 0.97, Ga81 2.03, Sn106 2.08", "Ga81": "O79 1.85, O67 1.87, O123 1.91, O69 1.97, O66 2.03", "Sn106": "O113 1.99, O108 2.01, O118 2.04, O66 2.08, O123 2.14, O97 2.23", "O113": "C112 1.41, Sn106 1.99", "O123": "C122 1.43, Ga81 1.91, Sn106 2.14"}, "bader_charges_e": {"O66": -1.35, "Ga81": 1.95, "Sn106": 2.55, "O113": -1.19, "O123": -1.22, "sum over the atoms from the gas": -0.06}, "gap_eV": {"r²SCAN+rVV10": 1.83, "HSE06-D3(BJ)": 2.97}, "dipole_e_Å": -0.2, "other_bonds_since_the_reactants": "O66–Sn106 and Ga81–O123 formed"}, {"state": "the path's start", "is": "a minimum", "energy_eV": -3.09, "lengths_Å": {"H99–O113": 1.69, "Sn106–O97": 2.22, "O61–H99": 0.99, "H98–O61": 1.82, "Sn106–O113": 2.07, "O97–H98": 0.99}, "other_bonds_since_the_reactants": "O66–Sn106 and Ga81–O118 formed"}, {"state": "the saddle", "is": "a saddle", "energy_eV": -2.64, "lengths_Å": {"H99–O113": 1.42, "Sn106–O97": 2.11, "O61–H99": 1.06, "H98–O61": 1.14, "Sn106–O113": 2.07, "O97–H98": 1.35}, "angles_deg": {"O61–H99–O113": 160, "Sn106–O113–H99": 109, "O113–Sn106–O97": 88, "H98–O97–Sn106": 106}, "imaginary_wavenumber_per_cm": 660, "bonded_neighbours_Å": {"O61": "H99 1.06, H98 1.14, Zn60 2.01, Zn75 2.09", "O97": "Ga83 1.84, Sn106 2.11", "H98": "O61 1.14", "H99": "O61 1.06", "Sn106": "O108 1.99, O123 2.06, O113 2.07, O97 2.11, O66 2.12, O118 2.16", "O113": "C112 1.43, Sn106 2.07"}, "bader_charges_e": {"O61": -1.31, "O97": -1.26, "H98": 0.64, "H99": 0.67, "Sn106": 2.54, "O113": -1.19}, "gap_eV": {"r²SCAN+rVV10": 1.77, "HSE06-D3(BJ)": 2.94}, "dipole_e_Å": -0.51, "other_bonds_since_the_reactants": "O66–Sn106 and Ga81–O118 formed"}, {"state": "the path's end", "is": "a minimum", "energy_eV": -2.92, "lengths_Å": {"H99–O113": 1.03, "Sn106–O97": 2.02, "O61–H99": 1.5, "H98–O61": 0.98, "Sn106–O113": 2.18, "O97–H98": 2.13}, "bonded_neighbours_Å": {"O61": "H98 0.98, Zn60 2.00, Zn75 2.00", "O97": "Ga83 1.82, Sn106 2.02", "H98": "O61 0.98", "H99": "O113 1.03", "Sn106": "O108 1.99, O97 2.02, O123 2.05, O66 2.13, O118 2.15, O113 2.18", "O113": "H99 1.03, C112 1.45, Sn106 2.18"}, "bader_charges_e": {"O61": -1.29, "O97": -1.27, "H98": 0.66, "H99": 0.68, "Sn106": 2.53, "O113": -1.23}, "gap_eV": {"r²SCAN+rVV10": 1.9, "HSE06-D3(BJ)": 3.03}, "dipole_e_Å": -0.39, "other_bonds_since_the_reactants": "O66–Sn106 and Ga81–O118 formed"}, {"state": "the surface after the step", "is": "a minimum", "lengths_Å": {"Sn106–O97": 1.96, "H98–O61": 0.97, "O97–H98": 2.38}, "stiff_vibrations_per_cm": [3716], "bonded_neighbours_Å": {"O61": "H98 0.97, Zn60 1.98, Zn75 1.98", "O97": "Ga83 1.83, Sn106 1.96", "H98": "O61 0.97", "Sn106": "O97 1.96, O108 1.99, O123 2.01, O66 2.09, O118 2.11"}, "bader_charges_e": {"O61": -1.3, "O97": -1.25, "H98": 0.65, "Sn106": 2.46}, "gap_eV": {"r²SCAN+rVV10": 1.83, "HSE06-D3(BJ)": 2.97}, "band_edges_from_the_vacuum_eV": {"r²SCAN+rVV10": {"highest_filled": -5.66, "lowest_empty": -3.83}, "HSE06-D3(BJ)": {"highest_filled": -6.47, "lowest_empty": -3.5}}, "dipole_e_Å": -0.24, "other_bonds_since_the_reactants": "O66–Sn106 and Ga81–O118 formed"}, {"state": "the leaving gas", "is": "a molecule of CH₄O", "lengths_Å": {"H99–O113": 0.96}, "stiff_vibrations_per_cm": [1368, 1466, 1488, 1501, 2982, 3037, 3104, 3794], "bonded_neighbours_Å": {"H99": "O113 0.96", "O113": "H99 0.96, C112 1.42"}, "bader_charges_e": {"H99": 0.61, "O113": -1.17}, "homo_lumo_gap_eV": {"r²SCAN+rVV10": 6.38, "HSE06-D3(BJ)": 7.04}}]}, "structures": {"about": "Positions in Å of the reacting groups and the atoms that hold them, with the vacuum along +z. The slab is periodic in its plane, so two bonded atoms may be printed a cell apart. The minima and saddles are r²SCAN+rVV10's.", "the path's start": "Zn60 4.07 8.67 14.12; O61 3.40 9.17 15.88; O66 6.40 5.92 16.06; Zn75 1.92 10.33 15.29; Ga81 8.35 6.33 16.43; Ga83 6.97 9.09 15.56; O97 5.84 8.67 17.03; H98 4.97 9.08 16.80; H99 3.21 8.37 16.41; Sn106 5.42 6.63 17.76; C107 4.99 8.65 19.92; O108 5.18 7.28 19.62; H109 5.91 9.24 19.81; H110 4.66 8.72 20.97; H111 4.22 9.13 19.29; C112 2.54 6.77 18.25; O113 3.46 6.87 17.15; H114 2.64 7.62 18.93; H115 2.71 5.86 18.83; H116 1.52 6.78 17.85; C117 8.17 7.03 19.28; O118 7.53 6.46 18.14; H119 7.80 6.54 20.19; H120 9.25 6.88 19.18; H121 7.95 8.10 19.36; C122 5.90 3.80 18.66; O123 4.92 4.69 18.17; H124 6.32 4.16 19.61; H125 6.73 3.66 17.94; H126 5.44 2.83 18.83", "the saddle": "Zn60 4.09 8.65 14.06; O61 3.42 9.02 15.92; O66 6.37 5.93 16.04; Zn75 1.94 10.36 15.30; Ga81 8.30 6.34 16.41; Ga83 6.87 9.10 15.63; O97 5.63 8.71 16.93; H98 4.43 9.07 16.45; H99 3.21 8.08 16.37; Sn106 5.37 6.76 17.71; C107 5.00 8.72 19.92; O108 5.11 7.35 19.59; H109 5.95 9.26 19.79; H110 4.71 8.79 20.98; H111 4.24 9.25 19.33; C112 2.46 6.83 18.17; O113 3.40 6.87 17.09; H114 2.55 7.72 18.81; H115 2.65 5.96 18.81; H116 1.45 6.80 17.76; C117 8.13 7.10 19.26; O118 7.48 6.52 18.12; H119 7.66 6.73 20.17; H120 9.19 6.82 19.23; H121 8.05 8.19 19.24; C122 5.83 3.96 18.72; O123 4.87 4.81 18.13; H124 6.22 4.38 19.66; H125 6.69 3.77 18.05; H126 5.36 2.99 18.95", "the path's end": "Zn60 4.08 8.67 14.11; O61 3.21 9.01 15.87; O66 6.42 5.86 16.08; Zn75 1.87 10.36 15.28; Ga81 8.34 6.31 16.43; Ga83 6.88 9.04 15.68; O97 5.80 8.63 17.08; H98 3.90 9.37 16.46; H99 3.23 7.68 16.57; Sn106 5.51 6.76 17.77; C107 5.14 8.61 20.06; O108 5.14 7.26 19.66; H109 6.12 9.10 19.94; H110 4.88 8.65 21.13; H111 4.42 9.22 19.51; C112 2.47 6.91 18.27; O113 3.41 6.86 17.17; H114 2.58 7.84 18.82; H115 2.71 6.07 18.93; H116 1.46 6.83 17.86; C117 8.25 6.96 19.30; O118 7.58 6.38 18.18; H119 7.75 6.65 20.22; H120 9.29 6.64 19.30; H121 8.22 8.06 19.25; C122 5.71 3.97 18.83; O123 4.84 4.85 18.14; H124 6.04 4.40 19.78; H125 6.60 3.72 18.23; H126 5.17 3.04 19.04"}, "run_times": ["search for the step's paths with the learned potential PET-MAD and D3(BJ) (126 atoms): 6,162 s on 16 vCPUs (AMD EPYC).", "first guesses at the step's saddles with the learned potential PET-MAD and D3(BJ) (126 atoms): 609 s on 16 vCPUs (AMD EPYC).", "searches for saddles and their ends with a learned potential, and not DFT, 3 runs (126 atoms): 40 to 256 s each on one shared H100.", "turning groups about their bonds, with no energies: 4 s on 4 vCPUs (AMD EPYC).", "relaxations with a learned potential, and not DFT, 2 runs (120 to 126 atoms): 54 to 57 s each on one shared H100.", "checks of the proposed structures with the learned potential PET-MAD and D3(BJ), 2 runs (126 atoms): 74 to 233 s each on 8 vCPUs (AMD EPYC).", "r²SCAN+rVV10 relaxation in VASP, with the learned potential PET-MAD choosing the steps, 10 runs (105 to 126 atoms): 792 to 2,949 s each on 32 vCPUs (AMD EPYC, Intel Xeon).", "r²SCAN+rVV10 single point in VASP, after a rough start in RPBE, 13 runs (105 to 126 atoms): 679 to 1,016 s each on 32 vCPUs (AMD EPYC, Intel Xeon).", "r²SCAN+rVV10 relaxation of a molecule in VASP, with the learned potential PET-MAD choosing the steps, 3 runs (6 to 21 atoms): 65 to 3,668 s each on 8 vCPUs (AMD EPYC, Intel Xeon).", "r²SCAN+rVV10 single point of a molecule in VASP, after a rough start in RPBE, 3 runs (6 to 21 atoms): 89 to 192 s each on 8 vCPUs (AMD EPYC, Intel Xeon).", "r²SCAN+rVV10 search for saddles and their ends in VASP, with the learned potential PET-MAD choosing the steps (126 atoms): 52,268 s on 32 vCPUs (AMD EPYC).", "search for the lowest product with the learned potential PET-MAD and D3(BJ) (126 atoms): 655 s on 16 vCPUs (AMD EPYC).", "rev-vdW-DF2 single point in VASP, after a rough start in RPBE, 6 runs (105 to 126 atoms): 613 to 877 s each on 16 vCPUs (AMD EPYC, Intel Xeon).", "RPBE single point in VASP, after a rough start in RPBE, 6 runs (105 to 126 atoms): 419 to 485 s each on 16 vCPUs (AMD EPYC, Intel Xeon).", "HSE06-D3(BJ) single point in VASP, after a rough start in RPBE, 6 runs (105 to 126 atoms): 1,238 to 2,108 s each on 32 vCPUs (AMD EPYC, Intel Xeon).", "rev-vdW-DF2 single point of a molecule in VASP, after a rough start in RPBE, 2 runs (6 to 21 atoms): 28 to 4,203 s each on 8 vCPUs (AMD EPYC, Intel Xeon).", "RPBE single point of a molecule in VASP, after a rough start in RPBE, 2 runs (6 to 21 atoms): 24 to 1,904 s each on 8 vCPUs (AMD EPYC).", "HSE06-D3(BJ) single point of a molecule in VASP, after a rough start in RPBE, 2 runs (6 to 21 atoms): 32 to 131 s each on 8 vCPUs (AMD EPYC).", "r²SCAN+rVV10 force constants by finite differences in VASP, 5 runs (105 to 126 atoms): 6,806 to 28,270 s each on 32 vCPUs (AMD EPYC, Intel Xeon).", "r²SCAN+rVV10 force constants by finite differences in VASP, 2 runs (6 to 21 atoms): 934 to 6,346 s each on 8 vCPUs (AMD EPYC)."]}